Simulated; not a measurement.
{"formula": "VCr2Ir5", "space_group": "Immm", "property": "electric field gradients and quadrupole couplings", "method": {"name": "r²SCAN", "program": "dft", "known_error": "These runs use the DFT code's usual PAW data, as the ground state did."}, "notes": ["The gradients are for atoms at rest. Vzz is the tensor's principal value of largest size. A coupling is the size of eQVzz/h, for the isotope's tabulated quadrupole moment Q (Stone, IAEA, INDC(NDS)-0833, 2021). A site's number counts its element's sites in the structure's order.", "Spin–orbit coupling is left out, which can move the gradients at and beside Ir. In our tests it moved some heavy elements' by next to nothing, and Bi's in Bi₂Se₃ by over half.", "The gradients are those of the magnetic state, whose order, uneven filling of the orbitals or slight distortion can give a site a gradient or an asymmetry that the structure's symmetry forbids. Where it makes a site's atoms differ, the largest is given. An NQR line leaves out the hyperfine field of that order, which would split it.", "The remaining notes are on the crystal's structure and ground state.", "r²SCAN puts the magnetic metals Cr, Fe and Co too low in energy beside many of their compounds, so one that has been made can seem unstable, most of all where that element is among its competing phases.", "r²SCAN can give a metal moments that are too large, or that the real one lacks, and can choose the wrong order."], "caution": "Some of these results are doubtful; see the notes after them.", "structure": {"cell": {"a": 5.41, "b": 5.426, "c": 7.484}, "sites": [["V", "2a", 0, 0, 0], ["Cr", "2c", 0.5, 0.5, 0], ["Cr", "2d", 0.5, 0, 0.5], ["Ir", "2b", 0, 0.5, 0.5], ["Ir", "8k", 0.25, 0.25, 0.25]], "relaxed_in": "r²SCAN", "starting_structure": "a calculated one from the Alexandria database"}, "values": {"sites": {"V": {"Vzz_1e21_V_per_m2": 0.3, "asymmetry": 0.18, "isotope": "51V", "quadrupole_coupling_size_MHz": 0.374, "highest_NQR_line_MHz": 0.08}, "Cr1": {"Vzz_1e21_V_per_m2": 1.45, "asymmetry": 0.11, "isotope": "53Cr", "quadrupole_coupling_size_MHz": 5.27, "highest_NQR_line_MHz": 2.64}, "Cr2": {"Vzz_1e21_V_per_m2": 0.46, "asymmetry": 0.86, "isotope": "53Cr", "quadrupole_coupling_size_MHz": 1.66, "highest_NQR_line_MHz": 0.929}, "Ir1": {"Vzz_1e21_V_per_m2": -5.38, "asymmetry": 0.77, "Vzz_axis": "along c", "isotope": "191Ir", "quadrupole_coupling_size_MHz": 106, "highest_NQR_line_MHz": 58.1}, "Ir2": {"Vzz_1e21_V_per_m2": 5.87, "asymmetry": 0.62, "Vzz_axis": "at 37° to its shortest bond (to Cr)", "isotope": "191Ir", "quadrupole_coupling_size_MHz": 116, "highest_NQR_line_MHz": 61.5}}}, "ground_state": {"method": "r²SCAN", "program": "dft", "energy_above_hull_meV_per_atom": 32, "magnetic_order": "ferrimagnetic"}, "notes_on_the_results": {"notes": ["By Löwdin's projections in the DFT code, Ir1's d orbitals hold 7.87 electrons, and dxy + dx²−y² − (dxz + dyz)/2 − dz² is +0.04, with z along the axis of Vzz; Ir2's d orbitals hold 7.92 electrons, and dxy + dx²−y² − (dxz + dyz)/2 − dz² is −0.06, with z along the axis of Vzz. These counts move charge from anions to cations, so they compare only between sites with like neighbours, and to about 0.03 electron. A positive imbalance makes Vzz more positive, but uneven p orbitals, which aren't counted, often outweigh it.", "The gradient at Ir1 and Ir2 is less sure than the known error says.", "At V, Cr1 and Cr2, a coarser mesh of k-points may change the gradient by up to a quarter, or by 0.04 × 10²¹ V/m² where it is small.", "Where the asymmetry is near 1, Vzz's sign and axis say little."]}, "run_times": {"this_property": ["r²SCAN single point with electric field gradients (8 atoms, 15×15×15 k-mesh, spin-polarised): 61 s on 16 vCPUs (Intel Xeon).", "r²SCAN single point with electric field gradients on a coarser k-mesh as a check (8 atoms, 12×12×12 k-mesh, spin-polarised): 81 s on 16 vCPUs (Intel Xeon).", "r²SCAN single point (8 atoms, 9×9×9 k-mesh, spin-polarised): 51 s on 16 vCPUs (Intel Xeon).", "Together these used 51 vCPU-minutes."]}}